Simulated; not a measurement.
{"formula": "Cu2Fe3Sn(PO4)6", "space_group": "P1", "property": "band gap", "method": {"name": "HSE06, without phonons or spin–orbit coupling", "program": "dft", "known_error": "In our tests on 44 magnetic insulators of 3d metals, HSE06 missed the measured gap, mostly an edge of absorption, by 0.7 eV on average, and was usually too wide."}, "notes": ["HSE06 can hold up moments and open a false gap in a compound that is really a metal, as many with one d electron or a mixed valence are.", "HSE06 with spin–orbit coupling isn't set up here for magnets.", "Spin–orbit coupling, which is left out, may change this gap.", "Coordinates of k are in the reciprocal axes of the conventional cell.", "The remaining notes are on the crystal's structure and ground state.", "r²SCAN binds monovalent Cu in oxides too weakly against divalent Cu and the metal, by about 0.1 eV for each Cu atom in our test against measurement. So it makes Cu₂O unstable against CuO and Cu, though the real one is stable.", "r²SCAN+U can choose the wrong magnetic order, or give one to a crystal that really has none."], "caution": "Some of these results are doubtful; see the notes after them.", "structure": {"cell": {"a": 8.33, "b": 8.386, "c": 8.569, "alpha": 118.88, "beta": 91.67, "gamma": 118.21}, "sites": [["Cu", "1a", 0, 0, 0], ["Cu", "1a", 0.5, 0.0118, 0.507], ["Fe", "1a", 0.1415, 0.7066, 0.8495], ["Fe", "1a", 0.3597, 0.2947, 0.6514], ["Fe", "1a", 0.8589, 0.2955, 0.1516], ["Sn", "1a", 0.6375, 0.7119, 0.3526], ["P", "1a", 0.0595, 0.7949, 0.5417], ["P", "1a", 0.2395, 0.4741, 0.0305], ["P", "1a", 0.4515, 0.1997, 0.2494], ["P", "1a", 0.5466, 0.7964, 0.7536], ["P", "1a", 0.7568, 0.5235, 0.9639], ["P", "1a", 0.9472, 0.2126, 0.4624], ["O", "1a", 0.0239, 0.5762, 0.3929], ["O", "1a", 0.0647, 0.8339, 0.738], ["O", "1a", 0.0816, 0.2961, 0.0532], ["O", "1a", 0.1051, 0.191, 0.5194], ["O", "1a", 0.1635, 0.5752, 0.9711], ["O", "1a", 0.2534, 0.0289, 0.0881], ["O", "1a", 0.2584, 0.9742, 0.5615], ["O", "1a", 0.3161, 0.3614, 0.8891], ["O", "1a", 0.3903, 0.8248, 0.8199], ["O", "1a", 0.3933, 0.6652, 0.2298], ["O", "1a", 0.4407, 0.1668, 0.4127], ["O", "1a", 0.4872, 0.4223, 0.3163], ["O", "1a", 0.5054, 0.5728, 0.682], ["O", "1a", 0.5577, 0.8361, 0.5907], ["O", "1a", 0.6013, 0.3371, 0.7694], ["O", "1a", 0.6114, 0.1795, 0.1838], ["O", "1a", 0.6874, 0.6477, 0.1097], ["O", "1a", 0.7423, 0.034, 0.4435], ["O", "1a", 0.7461, 0.9696, 0.9129], ["O", "1a", 0.8293, 0.4243, 0.0302], ["O", "1a", 0.8991, 0.8186, 0.4894], ["O", "1a", 0.9169, 0.703, 0.9443], ["O", "1a", 0.937, 0.169, 0.264], ["O", "1a", 0.9753, 0.4283, 0.6067]], "relaxed_in": "r²SCAN+U (U = 2.5 eV on Fe)", "starting_structure": "a calculated one from the Alexandria database"}, "values": {"band_gap_eV": 0.21, "gap_type": "direct", "valence_top_at": "zone-boundary point k = (0.5, 0, 0)", "conduction_bottom_at": "zone-boundary point k = (0.5, 0, 0)", "least_direct_gap_eV": 0.21, "band_gap_with_spin_orbit_eV": null, "sizes_of_the_largest_moments_within_atomic_spheres_μB": {"Fe": 4.04, "Cu": 0.92, "O": 0.12}}, "ground_state": {"method": "r²SCAN+U", "program": "dft", "energy_above_hull_meV_per_atom": 54, "band_gap_eV": 0.0, "band_gap_with_spin_orbit_eV": 0.0, "magnetic_order": "ferrimagnetic", "kind_of_order_is_decided_in_this_method": false}, "notes_on_the_results": {"notes": ["Both edges belong to the majority spin.", "HSE06's run for the gap ends with other moments than the ground state's: the net moment per formula unit goes from 4.38 to 4.00 μB.", "The remaining notes are on the crystal's structure and ground state.", "The crystal's relaxation began in space group R3 with 36 atoms in the primitive cell, and didn't keep that symmetry.", "The magnetic order is undecided, since the states that were compared may fill their orbitals differently.", "The ground state's Fermi level lies about 0.2 eV below a gap of about 0.4 eV, with 1 hole between them for every 36 atoms.", "The crystal comes out as a metal with its U, which suits insulators: a U favours moments, and an order of charges or orbitals that would open a gap can be missed."]}, "run_times": {"this_property": ["HSE06 single point with band energies, 3 runs (36 atoms, 48 k-points, spin-polarised): from 3.0 min (bands at 7 k-points) to 12 min (bands at 6 k-points) on 32 vCPUs, summing to 19 min.", "PBEsol+U single point, 2 runs (36 atoms, 8 k-points, spin-polarised): 20 to 28 s each on 4 vCPUs (AMD EPYC).", "PBEsol+U search for the lowest filling of the orbitals (36 atoms, 8 k-points, spin-polarised, light settings): 50 s on 4 vCPUs (AMD EPYC).", "Together these used 10 vCPU-hours."]}}